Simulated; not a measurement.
{"formula": "Cu3Pt4O12", "space_group": "Im-3", "property": "band gap", "method": {"name": "HSE06, without phonons or spin–orbit coupling", "program": "dft", "known_error": "In our tests HSE06 left no gap in two magnets that are measured to have one of about 1 eV or more."}, "notes": ["The calculation keeps the crystal's symmetry, so it could miss a gap that needs orbitals or charges to order, or atoms to pair.", "The remaining notes are on the crystal's structure and ground state.", "r²SCAN binds monovalent Cu in oxides too weakly against divalent Cu and the metal, by about 0.1 eV for each Cu atom in our test against measurement. So it makes Cu₂O unstable against CuO and Cu, though the real one is stable.", "Without a U, r²SCAN can turn an insulating oxide or halide with moments into a metal.", "r²SCAN can give a metal moments that are too large, or that the real one lacks, and can choose the wrong order."], "caution": "Some of these results are doubtful; see the notes after them.", "structure": {"cell": {"a": 7.416}, "sites": [["Cu", "6b", 0, 0.5, 0.5], ["Pt", "8c", 0.25, 0.25, 0.25], ["O", "24g", 0, 0.1791, 0.3253]], "relaxed_in": "r²SCAN", "starting_structure": "a calculated one from the Alexandria database"}, "values": {"band_gap_eV": 0.0, "sizes_of_the_largest_moments_within_atomic_spheres_μB": {"Cu": 0.55}}, "ground_state": {"method": "r²SCAN", "program": "dft", "energy_above_hull_meV_per_atom": 66, "band_gap_eV": 0.0, "band_gap_with_spin_orbit_eV": 0.0, "magnetic_order": "antiferromagnetic", "kind_of_order_is_decided_in_this_method": false}, "notes_on_the_results": {"notes": ["HSE06's run for the gap ends with other moments than the ground state's: the net moment per formula unit goes from 0.00 to 1.00 μB.", "The remaining notes are on the crystal's structure and ground state.", "The magnetic order is undecided, since the lowest states are too close to rank with confidence."]}, "run_times": {"this_property": ["HSE06 single point with band energies, 2 runs (38 atoms, 54 k-points, bands at 5 k-points, spin-polarised): 23 to 27 min each on 32 vCPUs (Intel Xeon).", "PBEsol+U single point, 2 runs (38 atoms, 2×2×2 k-mesh, spin-polarised): 16 to 19 s each on 4 vCPUs (Intel Xeon).", "PBEsol+U search for the lowest filling of the orbitals (38 atoms, 2×2×2 k-mesh, spin-polarised, light settings): 25 s on 4 vCPUs (Intel Xeon).", "Together these used 26 vCPU-hours."]}}